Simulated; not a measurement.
{"step": "O2* → 2 O*", "covered_by": "(Cp)*, 3 in the cell, or 1.9 a nm²", "abbreviations": {"Cp": "cyclopentadienyl, C5H5"}, "face": "Rh(111)", "about": "Part of a network of reactions for the thermal atomic layer deposition of Rh on itself. The slab was cut from the crystal at rev-vdW-DF2's lattice (a = 3.811 Å), and is 6.6 Å thick, with its lowest 50% of atoms held. In rev-vdW-DF2's tests of this slab with Cl, CO and an adatom, a finer k-mesh than the energies' moved an energy of adsorption by up to 0.01 eV (0.6%), a wider cell (where the site was the same) by 0.04 eV (2.1%), and more held layers by 0.06 eV (3.0%), where the percentages are of those energies' mean size. The clean slab has no moment in rev-vdW-DF2, but r²SCAN+rVV10 has a magnetic state that is 3 meV an atom lower, which isn't used.", "method": "Plane-wave PAW DFT in our DFT code. rev-vdW-DF2 made the structures and vibrations, from starts that learned potentials proposed, and r²SCAN+rVV10, optB88-vdW and RPBE are single points on those structures. optB88-vdW is close kin to rev-vdW-DF2, so their agreement shows little. RPBE has no dispersion, so it binds large fragments too weakly, to the slab and to each other. A star marks what is adsorbed. Energies are electronic, with no zero-point energy unless they say so. PET-MAD ran with D3 dispersion. The slab is Rh100, with its lowest 50 atoms held, in a cell of 1.57 nm² by 22.5 Å, with a dipole correction. Its k-mesh is 2×2 shifted for structures and 3×3 for energies, which are extrapolated from a Gaussian smearing of 0.2 eV. Each energy had a search for lower electronic states. rev-vdW-DF2's also tested for a magnet, and the other methods have spin only where it found one. In a bond or a structure the slab's atoms are marked (s) and the layer's (l), and z is from the slab's highest atom under the layer alone. Atoms count as bonded within 1.22 times the sum of their covalent radii plus 0.1 Å, and hollows of different stacking aren't told apart. Wavenumbers are with the slab held still, so by the reduced mass the stretch of a bond to one of its atoms is too low, by up to about half where that atom is much the lighter. The layer is held still too, so the stretch of a heavy atom's bond to one of its light atoms can be several times too low. The layer's copies are spectators, and whatever the equation names is added to them. Every structure has that same count, which stay whole on the slab but are arranged anew, and its energy is taken against the layer alone, as its own search arranged it, which needn't be the lowest way. What is added can squeeze the spectators into the rest of a small cell, which can cost more than on a wide face at this coverage. Only a metal atom that is added, bare or in a complex, may bond to spectators, and not if one of its ligands is their like. Any other bond to one counts as another species, and so as another step. Whether such a layer would form, or last at a process's temperature, isn't tested here. Each reactant and product is at its lowest found, in a cell of its own with the whole layer. But O2* was sought by landing the free molecule, so a lower form may lie behind a barrier. A path may pass through such a form, and the values still count from the given one.", "the_layer_alone_in_rev-vdW-DF2": {"copies_by_their_bonds": {"C to 1 Rh (×5)": 3}}, "search": "The learned potential PET-MAD began 18 scans and 40 guesses with the bonds half made, tried tops in 112 further arrangements of the spectators, and refined the lowest. DFT tried 3 of its lowest paths, and a lower one may exist. Moves between sites, of the spectators too, are taken to be faster than the step.", "known_errors": ["Against 15 barriers of small molecules on Ru, Rh, Ir and NiAl, derived from measurements (three are those of functionals that match molecular beams, one of them RPBE), the mean absolute error was 0.41 eV (46% of the mean size) in rev-vdW-DF2, 0.50 (55%) in r²SCAN+rVV10, 0.35 (39%) in optB88-vdW and 0.16 (18%) in RPBE. On average rev-vdW-DF2 put the 7 from the gas 0.56 eV (77%) too low, the 5 splittings on the surface 0.29 eV (31%) too low and the 3 recombinations 0.28 eV (22%) too high. In rev-vdW-DF2, 29 differences between them of over 0.2 eV (0.87 on average) were 58% off, and 86% had the right sign. So rev-vdW-DF2 missed our pass mark (0.2 eV and 25%, with differences under 50% off and 85% right in sign). RPBE met it. Trends between faces are barely tested. No measured case had a halogen, a precursor or a large ligand, or was on Mo or a silicide.", "That check is of clean faces. Among spectators only two values were checked, water's binding among O on Ru and CO's barrier to burning among O on Rh (with 0.44 of a layer, against the measured 0.5), and the mean absolute error was 0.18 eV (20% of the mean size) in rev-vdW-DF2, 0.33 (37%) in r²SCAN+rVV10, 0.18 (21%) in optB88-vdW and 0.27 (30%) in RPBE. These are too few for a pass.", "A lower arrangement may exist. A fragment that is no step's reactant has seldom had such a start.", "Of 161 random states and tops on covered faces, a search twice as long from another seed found one lower by over 0.1 eV for 29 (18%), by 1.12 eV at most, and only a higher one for 25. It found one for 1 of the 2 that had none.", "In 14 random cases with no spin in the narrower cells, VASP's r²SCAN+rVV10 gave the saddles' heights over their two ends within 0.008 eV of this program's on average (1.0% of their mean size), and 0.04 eV at worst."], "outcome": "The top is a saddle that was converged on DFT's forces, with a negative curvature along its mode. DFT relaxations from its two sides gave the structures before and after it. Those could stop at 0.05 eV/Å, so either may be a shelf and no true minimum.", "top_above_the_reactants_eV": {"covered": {"rev-vdW-DF2": 0.06, "r²SCAN+rVV10": 0.14, "optB88-vdW": 0.05, "RPBE": 0.09, "range": "0.09 eV, of values near zero (0.09 eV without RPBE)"}}, "top_above_the_free_molecule_eV": {"covered": {"rev-vdW-DF2": -1.86, "r²SCAN+rVV10": -1.81, "optB88-vdW": -1.93, "RPBE": -0.93, "range": "1.00 eV, 61% of their mean size (0.12 eV without RPBE)", "signs": "agree"}, "clean": {"rev-vdW-DF2": -1.61, "r²SCAN+rVV10": -1.56, "optB88-vdW": -1.66, "RPBE": -0.81}}, "top_above_the_products_eV": {"covered": {"rev-vdW-DF2": 2.61, "r²SCAN+rVV10": 2.85, "optB88-vdW": 2.58, "RPBE": 2.46, "range": "0.39 eV, 15% of their mean size (0.27 eV without RPBE)"}, "clean": {"rev-vdW-DF2": 2.81, "r²SCAN+rVV10": 3.08, "optB88-vdW": 2.8, "RPBE": 2.69}}, "reaction_energy_eV": {"covered": {"rev-vdW-DF2": -2.54, "r²SCAN+rVV10": -2.72, "optB88-vdW": -2.52, "RPBE": -2.37, "range": "0.35 eV, 14% of their mean size (0.20 eV without RPBE)", "signs": "agree"}}, "rise_of_the_top_from_the_clean_face_eV": {"rev-vdW-DF2": -0.25, "r²SCAN+rVV10": -0.25, "optB88-vdW": -0.28, "RPBE": -0.11, "range": "0.17 eV, 76% of their mean size (0.03 eV without RPBE)", "signs": "agree"}, "rates": {"about": "By transition-state theory, at kT/h over the highest in free energy of the top and the two sides, with no tunnelling, diffusion or count of equivalent paths. Where two fragments meet, a constant is per site, and is to be multiplied by both coverages. The adsorbate's atoms vibrate harmonically on a rigid slab, with imaginary modes and those under 50 cm⁻¹ raised to that, which understates the entropy of what is loosely bound. They leave out the layer's own vibrations and the entropy of its arrangements.", "°C": [200, 300, 400], "forward": {"rev-vdW-DF2_zero_point_change_to_the_top_eV": -0.03, "rev-vdW-DF2_prefactor_over_the_top_at_300_°C_per_s": "7.2e+12", "log10_rate_constant_per_s": {"rev-vdW-DF2": [12.5, 12.6, 12.6], "r²SCAN+rVV10": [11.7, 11.9, 12.1], "optB88-vdW": [12.6, 12.6, 12.7], "RPBE": [12.1, 12.3, 12.4], "range": [0.9, 0.7, 0.6], "range_without_RPBE": [0.9, 0.7, 0.6]}}, "backward": {"rev-vdW-DF2_zero_point_change_to_the_top_eV": -0.04, "rev-vdW-DF2_prefactor_over_the_top_at_300_°C_per_s": "1.5e+13", "log10_rate_constant_per_s": {"rev-vdW-DF2": [-14.2, -9.4, -6.0], "r²SCAN+rVV10": [-16.9, -11.6, -7.8], "optB88-vdW": [-13.9, -9.1, -5.8], "RPBE": [-12.7, -8.1, -4.9], "range": [4.2, 3.5, 2.9], "range_without_RPBE": [3.0, 2.5, 2.0]}}, "from_the_gas": {"about": "Of an ideal gas that is trapped at every collision, and then either leaves or takes this step, on 15 sites a nm². It assumes a free way to where the path begins, which may be a ready hole in the layer, so the real chance may be orders of magnitude lower.", "collisions_per_site_and_s_at_10_Pa": [14000.0, 13000.0, 12000.0], "log10_chance_per_collision_if_the_way_in_is_free": {"rev-vdW-DF2": [0.0, 0.0, 0.0], "r²SCAN+rVV10": [0.0, 0.0, 0.0], "optB88-vdW": [0.0, 0.0, 0.0], "RPBE": [0.0, 0.0, 0.0], "range": [0.0, 0.0, 0.0], "range_without_RPBE": [0.0, 0.0, 0.0]}}}, "in_rev-vdW-DF2": {"apart": {"O2*": "O to 1 Rh; O to 2 Rh", "O*": "O to 3 Rh"}, "along_the_path": {"before": {"eV_against_the_top_on_the_structures_mesh": -0.07, "parting_O1–O2_Å": 1.45, "bonded": "O to 1 Rh; O to 2 Rh"}, "top": {"eV_against_the_top_on_the_structures_mesh": 0.0, "parting_O1–O2_Å": 1.66, "bonded": "O to 1 Rh; O to 2 Rh"}, "after": {"eV_against_the_top_on_the_structures_mesh": -2.37, "parting_O1–O2_Å": 2.89, "bonded": "O to 3 Rh (×2)"}}, "at_the_top": {"bonds_to_the_slab_Å": {"O1–Rh(s)": [1.9], "O2–Rh(s)": [2.02, 2.06]}, "bader_charge_e": -0.99, "bader_charges_e": {"O1": -0.49, "O2": -0.5}, "work_function_eV": {"the_layer_alone": 4.02, "with_it": 4.21}, "wavenumbers_cm-1": "395i 179 244 267 466 516", "to_the_nearest_spectators_Å": ["O1–H(l) 2.24", "O1–H(l) 2.48", "O2–H(l) 2.62"], "structure_Å": "O1 0.00 0.00 1.71; O2 0.09 -1.63 1.43; Rh(s) 0.09 0.64 -0.08; Rh(s) -1.22 -1.72 -0.16; Rh(s) 1.40 -1.75 -0.10; H(l) -1.31 1.67 2.42; H(l) 2.36 0.34 2.40; H(l) -1.53 -3.45 2.43"}}, "notes": ["Some of the clean face's values are from a cell of another width."], "doubts": ["The barrier to getting through the layer from the gas has no estimate here, and may be what limits this step."], "run_times": ["a search for a fragment's layers with the learned potential PET-MAD (160 atoms): 1,438 s on 16 vCPUs (AMD EPYC).", "anneals by molecular dynamics, and relaxations with a learned potential, and not DFT (130 atoms): 100 s on one shared H100.", "relaxations with a learned potential, and not DFT (130 atoms): 1 s on one shared H100.", "rev-vdW-DF2 relaxation of a slab in our DFT code, 5 runs (130 atoms): 118 to 214 s each on 16 vCPUs (AMD EPYC).", "rev-vdW-DF2 single point on a slab in our DFT code, with a search for lower electronic states, 4 runs (130 to 132 atoms): 82 to 813 s each on 16 vCPUs (AMD EPYC).", "a search for a fragment's poses with the learned potential PET-MAD (102 atoms): 197 s on 16 vCPUs (AMD EPYC).", "a search for a step's saddles with the learned potential PET-MAD, 2 runs (102 to 132 atoms): 371 to 969 s each on 16 vCPUs (AMD EPYC).", "a search for a fragment's poses among spectators with the learned potential PET-MAD (132 atoms): 584 s on 16 vCPUs (Intel Xeon).", "rev-vdW-DF2 search for a saddle and its ends in our DFT code, with the learned potential PET-MAD choosing the steps (132 atoms): 2,386 s on 16 vCPUs (Intel Xeon).", "r²SCAN+rVV10 single point on a slab in our DFT code, with a search for lower electronic states, 2 runs (130 to 132 atoms): 364 to 442 s each on 16 vCPUs (AMD EPYC).", "optB88-vdW single point on a slab in our DFT code, with a search for lower electronic states, 2 runs (130 to 132 atoms): 112 to 140 s each on 16 vCPUs (AMD EPYC).", "RPBE single point on a slab in our DFT code, with a search for lower electronic states, 2 runs (130 to 132 atoms): 104 to 123 s each on 16 vCPUs (AMD EPYC, Intel Xeon).", "rev-vdW-DF2 force constants of an adsorbate by finite differences in our DFT code (132 atoms): 744 s on 16 vCPUs (Intel Xeon)."]}